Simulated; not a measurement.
{"formula": "BiPO4", "space_group": "P2_1/c", "property": "point defect", "of": {"defect": "interstitial H"}, "method": {"name": "r²SCAN supercell at one k-point, searched from several starting structures in PBEsol, corrected for its size, and set against HSE06's band edges", "program": "VASP 6.6.1, with our DFT code for the band edges and the permittivity, and pydefect 0.10.1 for the correction", "known_error": "Hydrogen's levels were 0.07 eV from measured ones on average in eight semiconductors, though in wide gaps it came out deep where a shallow state is also seen; formation energies were 0.5 eV off for Schottky and Frenkel pairs, nearly all in halides, and a like calculation of neutral oxygen vacancies was 0.8 eV off."}, "notes": ["Charges from +1 to −1 were calculated, in a supercell of 72 atoms whose images lie 9.5 Å apart. There, at one mean-value k-point, away from Γ, VASP relaxed eleven defect structures with PBEsol, and then, with r²SCAN, the best at each charge that the defect held. A relaxation stops, often at its first step in the second functional, once it is predicted to gain under 4 meV more in the first or 8 meV in the second, and that gain is counted. One that runs out of steps may have up to 50 meV left. The size correction (after Kumagai and Oba) uses a static permittivity of 21 to 72 by axis.", "Only its likeliest places were calculated, so a lower one may have been missed. Only the nearest neighbours are listed, so longer bonds may be left out. In such a compound of Bi, HSE06's gap may be too wide as well as too narrow, and the levels' depths err with it. The edges' error also passes into the formation energies of charged states, and of those with a shallow or localised carrier.", "The remaining notes are on the crystal's structure and ground state.", "With spin–orbit coupling a gap in r²SCAN is usually too narrow, so it needn't be nearer the real one than the gap without."], "values": {"host_band_gap_eV": 5.33, "stable_charges": [1, -1], "transition_levels": [{"charges": "+1/-1", "above_valence_band_eV": 4.31, "below_conduction_band_eV": 1.02}], "formation_energy_with_fermi_level_at_valence_band_top_eV": {"+1": -2.24, "-1": 6.39}, "formation_energy_with_fermi_level_in_mid_gap_eV": 0.43, "growth_for_these_energies": {"favours_the_defect": "most", "chemical_potentials_from_elements_at_0_K_eV": {"H": -0.71}, "in_equilibrium_with": ["H₂ gas at 1000 K and 1 bar"]}}, "structure": {"cell": {"a": 6.486, "b": 6.966, "c": 8.172, "beta": 126.43}, "sites": [["Bi", "4e", 0.1979, 0.1429, 0.2858], ["P", "4e", 0.315, 0.6623, 0.2018], ["O", "4e", 0.1418, 0.6577, 0.6233], ["O", "4e", 0.1814, 0.5067, 0.2393], ["O", "4e", 0.3542, 0.6014, 0.0376], ["O", "4e", 0.4072, 0.2042, 0.1155]], "relaxed_in": "r²SCAN", "starting_structure": "a calculated one from the Materials Project"}, "ground_state": {"method": "r²SCAN", "program": "our DFT code", "energy_above_hull_meV_per_atom": 0, "magnetic_order": "none"}, "notes_on_the_results": {"notes": ["Aligned by the mean electrostatic potential, HSE06's valence-band top lies 0.70 eV below r²SCAN's, and its conduction-band bottom 0.23 eV above r²SCAN's, whose gap is 4.40 eV with the supercell's settings. These values leave out spin–orbit coupling, which narrows the ground state's gap by 0.70 eV. Unless it is said below, a deep level stays put while those edges move, so its depth changes by that edge's shift.", "The level (+1/−1) takes more than one electron at once (negative U), and there the charge 0 lies 0.34 eV higher with its electron self-trapped (and its self-interaction taken out).", "At a charge of +1, it has 2 O at 1.14 to 1.30 Å. At a charge of −1, it has 1 P at 1.42 Å.", "The following capture's numbers are only for information, and aren't settled, since one of its two states is never stable. At a charge of 0 the defect can capture a hole from the valence-band top, which frees 4.65 eV. The atoms then move, by 4.5 amu^½ Å in mass-weighted distance, and give 1.50 eV to phonons, so the emission peaks at 3.15 eV. Of that relaxation, 0.45 eV is the correction for the cell's size, mostly for the ions' polarisation beyond it. The motion and its forces are only those within the cell. By the forces that set off that motion, the phonons' mean energy is 56 meV, and so the Huang–Rhys factor is 27. That makes the band 0.68 eV wide at half its height in the cold, and 0.76 eV at 300 K. The two states' parabolas cross 1.7 eV up, which is the classical barrier to capture without light. Any error in HSE06's gap passes into these energies. This capture is at the level (+1/0), 4.65 eV above the valence-band top and 0.68 eV below the conduction-band bottom. That isn't among the levels above, since the state at a charge of 0 misses being stable by 0.34 eV where it comes nearest. In that state the electron traps itself. 71% of its orbital is on one Bi, with 8% on one O nearby. The Bi's 7 bonds to O, of 2.21 to 2.65 Å, change by between −0.10 and +0.40 Å.", "With the Fermi level at the valence-band top, the formation energy is 2.42 eV at a charge of 0. By these runs that charge is never stable.", "H₂ is taken as no richer than at 1000 K and 1 bar, and all else is at 0 K. Steam and hydrogen's other gaseous compounds are counted only as solids at 0 K, so in a crystal that hydrogen reduces easily the true formation energy is higher. With the Fermi level less than 2.24 eV above the valence-band top its energy is below zero, so it would form until it had pushed the Fermi level back.", "The remaining notes are on the crystal's structure and ground state.", "Without spin–orbit coupling, a wide gap in r²SCAN of an oxide of Bi is typically within about 10% of the measured edge of absorption."]}, "run_times": {"this_property": ["Our DFT code, r²SCAN single point (24 atoms, 36 k-points): 11 s on 4 vCPUs (AMD EPYC).", "Our DFT code, HSE06 single point with band energies (24 atoms, 3×3×3 k-mesh, bands at 4 k-points): 81 s on 16 vCPUs (Intel Xeon).", "Our DFT code, r²SCAN single point with band energies (24 atoms, 72 k-points, bands at 4 k-points): 9 s on 16 vCPUs (Intel Xeon).", "Our DFT code, r²SCAN DFPT Γ-point phonons, permittivity and Born charges with their ground state (24 atoms, 36 k-points, further k-points of its own for the field's response): 58 s on 16 vCPUs (AMD EPYC).", "pydefect, finite-size charge corrections, 14 runs: 2 to 4 s each on 4 vCPUs, summing to 40 s.", "Its runs, timed or not, include those on the perfect crystal, and any on an element, but not those behind its hull of competing phases."]}}